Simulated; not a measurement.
{"formula": "HgCd2S3", "space_group": "Cc", "property": "spin–orbit splittings at the band edges", "method": {"name": "r²SCAN with spin–orbit coupling", "program": "dft", "known_error": "In our tests on 11 semiconductors with no atom heavier than tellurium, r²SCAN's split-off energies were typically 5% under the measured ones (in Carrier and Wei, arXiv:cond-mat/0403409), while its gaps are usually too narrow, and its spin splittings have had only one test against measurement (Sakano et al., arXiv:1205.3005)."}, "notes": ["The bands, and so the gap, were made self-consistent with spin–orbit coupling, with no atom moved.", "The remaining notes are on the crystal's structure and ground state.", "Without spin–orbit coupling, a narrow gap in r²SCAN+rVV10 of a compound of Sb, Te, Hg or Tl can be too wide as well as too narrow."], "structure": {"cell": {"a": 7.182, "b": 12.436, "c": 7.188, "beta": 109.53}, "sites": [["Hg", "4a", 0, 0.0841, 0], ["Cd", "4a", 0.0001, 0.25, 0.5002], ["Cd", "4a", 0.4985, 0.0829, 0.5002], ["S", "4a", 0.3729, 0.4159, 0.123], ["S", "4a", 0.3739, 0.2483, 0.6266], ["S", "4a", 0.3774, 0.0837, 0.1266]], "relaxed_in": "r²SCAN+rVV10", "starting_structure": "a calculated one from the Alexandria database"}, "values": {"r²SCAN_gap_without_the_coupling_eV": 0.95, "r²SCAN_gap_with_the_coupling_eV": 0.93, "valence_top_at": "Γ", "conduction_bottom_at": "Γ", "valence_spin_splitting_meV": 0, "valence_spin_splitting_coefficient_α_eV_Å": 0.09, "conduction_spin_splitting_meV": 0, "conduction_spin_splitting_coefficient_α_eV_Å": "under 0.05"}, "ground_state": {"method": "r²SCAN+rVV10", "program": "dft", "energy_above_hull_meV_per_atom": 18, "magnetic_order": "none"}, "notes_on_the_results": {"notes": ["Without the coupling, the valence edge at Γ has three levels within 7.4 meV. With it, the second pair of levels there lies 11 meV lower than the first, and the third 16 meV lower. The closest fit to one threefold level has a split-off energy of 13 meV. That doesn't count as a value, since unrelated levels can fit so small an energy by chance.", "Without the coupling, the conduction edge isn't a threefold level that lies clear of the other bands, so it gets no split-off energy.", "Spins at the valence edge: the band's two branches lie within 1 meV of each other. Near Γ they part by 2αk, with a linear coefficient α of 0.09 eV Å roughly across [2 0 3] and next to nothing along it. The spins circle round the point at right angles to k, in Rashba's pattern. Their component along any one axis makes up at most 59% of their squared length, with each direction of k weighted by its splitting squared. By the same measure, Rashba's pattern makes up 88%.", "Spins at the conduction edge: the band's two branches lie within 1 meV of each other. Near Γ they have no splitting that is linear in k, or one with a coefficient under 0.05 eV Å."]}, "run_times": {"this_property": ["r²SCAN single point, 2 runs (12 atoms): 10 s (32 k-points) and 32 s (135 k-points) on 4 vCPUs (AMD EPYC).", "r²SCAN single point with band energies (12 atoms, 84 k-points, bands at 150 k-points): 22 s on 16 vCPUs (AMD EPYC).", "r²SCAN single point with band energies (12 atoms, 84 k-points, bands at 5 k-points): 33 s on 4 vCPUs (AMD EPYC).", "r²SCAN+SOC single point with band energies (12 atoms, 60 k-points, with a search for the band edges over many further k-points): 63 s on 16 vCPUs (AMD EPYC).", "Together these used 28 vCPU-minutes."]}}